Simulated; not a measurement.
{"formula": "CuGaSe2", "space_group": "I-42d", "property": "the gap and the moments in a hybrid functional", "method": {"name": "a hybrid functional, starting from the crystal as relaxed in r²SCAN", "program": "dft", "settings": {"hybrid": "PBE0"}, "run_in": "PBE0", "as_run": ["The DFT code calculated the crystal as relaxed in r²SCAN, with no atom moved, in PBE0, which has 25% exact exchange at every range, with the rest of exchange and correlation from PBE."], "in_general": "Bands and any moments are made self-consistent in the hybrid from the ground state's magnetic order, with atoms held and without spin–orbit coupling. The less a crystal screens, the more exact exchange it needs. In our tests against 125 nonmagnetic solids' measured gaps, HSE06 was mostly nearer where PBE0 gave under 5 eV, which averaged 0.5 too wide. PBE0 was nearer above. Beyond 6.5 eV both fell short. The DFT code gives the levels and the moments, and our own scripts find the band edges among them."}, "notes": ["The DFT code calculated the crystal as relaxed in r²SCAN, with no atom moved, in PBE0, which has 25% exact exchange at every range, with the rest of exchange and correlation from PBE."], "structure": {"cell": {"a": 5.608, "c": 11.097}, "sites": [["Cu", "4a", 0, 0, 0], ["Ga", "4b", 0, 0, 0.5], ["Se", "8d", 0.2464, 0.25, 0.125]], "relaxed_in": "r²SCAN", "starting_structure": "a measured one from the Crystallography Open Database"}, "values": {"band_gap_by_PBE0_in_eV": 1.96}, "notes_on_the_results": {"notes": ["Band gap (PBE0): 1.96 eV, direct, at Γ. r²SCAN's own gap is 0.57 eV, and direct."]}, "run_times": {"this_calculation": ["PBE0 single point (8 atoms, 5×5×5 k-mesh): 31 s on 16 vCPUs (Intel Xeon).", "PBE0 single point with band energies (8 atoms, 5×5×5 k-mesh, bands at 1 k-point): 64 s on 16 vCPUs (Intel Xeon).", "Together these used 25 vCPU-minutes."]}}